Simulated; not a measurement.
{"formula": "Sn4SiS6", "space_group": "Cc", "property": "refractive index and optical absorption", "method": {"name": "r²SCAN+rVV10 by independent particles, moved to HSE06's gap, without excitons, local fields, phonons or spin–orbit coupling", "program": "dft", "known_error": "In our tests on 54 crystals with direct gaps over 1.2 eV, it missed the refractive index measured below the gap by 3% on average, while Abbe numbers were about a quarter too high, and absorption near the edge was often only half the measured."}, "notes": ["The onsets share the error of HSE06's gap. In our tests on 150 semiconductors to which it gave 1 to 4 eV, HSE06 missed the measured gap by 0.3 eV on average, and was up to about 1 eV too narrow in ionic ones.", "Coordinates of k are in the reciprocal axes of the conventional cell.", "The remaining notes are on the crystal's structure and ground state.", "The gap in r²SCAN+rVV10 is typically 20 to 30% too narrow, by our tests."], "caution": "Some of these results are doubtful; see the notes after them.", "values": {"refractive_index_at_long_wavelengths": 2.83, "electronic_permittivity": 8.01, "refractive_index_at_589_nm": 3.41, "refractive_index_at_589_nm_by_polarisation": {"along b": 3.14, "at 50° from c": 3.2, "at 14° from a": 3.84}, "birefringence_at_long_wavelengths": 0.254, "birefringence_at_589_nm": 0.702, "abbe_number": null, "onset_of_direct_absorption_at_1_per_μm_eV": 1.98, "onset_above_band_gap_eV": 0.06, "onset_of_direct_absorption_at_10_per_μm_eV": 2.34, "direct_absorption_at_589_nm_per_μm": 6.1, "efficiency_of_an_ideal_solar_cell_0.5_μm_thick_by_direct_absorption_percent": 22.5}, "structure": {"cell": {"a": 16.271, "b": 6.845, "c": 13.468, "beta": 126.44}, "sites": [["Sn", "4a", 0, 0.0415, 0], ["Sn", "4a", 0.0293, 0.3995, 0.2979], ["Sn", "4a", 0.1812, 0.1904, 0.805], ["Sn", "4a", 0.3225, 0.3161, 0.1938], ["Si", "4a", 0.2707, 0.2071, 0.5916], ["S", "4a", 0.0298, 0.2198, 0.8472], ["S", "4a", 0.1155, 0.2639, 0.5243], ["S", "4a", 0.1439, 0.1491, 0.2154], ["S", "4a", 0.3116, 0.4455, 0.5319], ["S", "4a", 0.3057, 0.0549, 0.0352], ["S", "4a", 0.3605, 0.1771, 0.7861]], "relaxed_in": "r²SCAN+rVV10", "starting_structure": "a calculated one from the Alexandria database"}, "ground_state": {"method": "r²SCAN+rVV10", "program": "dft", "energy_above_hull_meV_per_atom": 105, "magnetic_order": "none"}, "notes_on_the_results": {"notes": ["Every transition is moved up by 0.37 eV, which makes the least direct gap 1.95 eV, as in HSE06. The band gap in HSE06 is 1.93 eV, and without phonons nothing is absorbed between the two.", "The transition across r²SCAN+rVV10's least direct gap, at the zone-boundary point k = (0.5, 0.5, −0.5), is weak: its Kane energy 2|p|²/m is 0.37 eV, as a mean over polarisations. The first transition at that point whose mean Kane energy is 1 eV or more lies 0.63 eV higher.", "The polarisations' onsets lie close together: their spread, from where one reaches 1 per μm to where all do, is 0.07 eV.", "Up to 9 eV, the mean ε₂, smoothed by 0.1 eV, has a peak of 10 at 5.1 eV.", "Light of 589 nm lies above the direct gap, so the index there is the real part of a complex one, which we haven't tested and which can change fast with the wavelength. The mean index rises by 0.3685 from 656 to 486 nm, for an Abbe number of 6.5, which doesn't count, since the crystal absorbs at or near those wavelengths.", "Sunlight (AM1.5G) offers 16.3 mA/cm² above the band gap of 1.93 eV, of which a film 500 nm thick on a mirror, with no reflection at its front, absorbs 15.1. With only the radiative loss of a perfect absorber with that gap, a film's efficiency would be 22.5%.", "Spin–orbit coupling, which is left out, narrows the band gap by 0.05 eV, but hardly changes the least direct one."]}, "run_times": {"this_property": ["HSE06 single point with band energies (22 atoms, 24 k-points, bands at 5 k-points): 43 s on 32 vCPUs (AMD EPYC).", "r²SCAN+rVV10 single point with independent-particle optics (22 atoms, 30 k-points, 204 bands, k·p interpolation between the k-points): 40 s on 16 vCPUs (AMD EPYC).", "r²SCAN+rVV10 single point with independent-particle optics (22 atoms, 30 k-points, 1 k-point for the optics, 40 empty bands): 32 s on 16 vCPUs (AMD EPYC).", "Together these used 42 vCPU-minutes."]}}